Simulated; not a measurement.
{"formula": "CrNi2", "space_group": "Immm", "property": "magnetic moments under pressure", "method": {"name": "r²SCAN, from cells of slightly less and more volume with the shape and atoms relaxed, at 0 K", "program": "dft", "known_error": "In our tests of r²SCAN on three strongly magnetic metals, the net moment's fall with pressure was within 12% of the measured one in two of them, but three times too small in YFe₂, and in 29 crystals whose d ln m/d ln V was 1 or more, another meta-GGA found no magnetic order in half, and typically differed by a factor of two in the rest."}, "notes": ["r²SCAN can give V, Cr or Mn moments that are too large, or that the real metal lacks, and may then make it far too soft. In one test, on ten metals in which a third or more of the atoms were of those elements and had at least 1 μB, three bulk moduli were 24 to 43% below the measured ones, and the rest within 18%.", "The remaining notes are on the crystal's structure and ground state.", "r²SCAN puts the magnetic metals Cr, Fe and Co too low in energy beside many of their compounds, so one that has been made can seem unstable, most of all where that element is among its competing phases.", "r²SCAN can give a metal moments that are too large, or that the real one lacks, and can choose the wrong order."], "caution": "The crystal's structure or ground state is in some doubt; see the notes after the results.", "structure": {"cell": {"a": 2.492, "b": 3.576, "c": 7.476}, "sites": [["Cr", "2a", 0, 0, 0], ["Ni", "4i", 0, 0, 0.3308]], "relaxed_in": "r²SCAN", "starting_structure": "a calculated one from the Alexandria database"}, "values": {"log_moment_slope_with_log_volume": 1.87, "hydrostatic_bulk_modulus_GPa": 181}, "ground_state": {"method": "r²SCAN", "program": "dft", "energy_above_hull_meV_per_atom": 12, "magnetic_order": "antiferromagnetic"}, "notes_on_the_results": {"notes": ["With 2% less and more volume (steps of 0.02 in ln V), and the shape and atoms relaxed, in the same magnetic order, the pressure changes by +3.79 and −3.44 GPa, which is a bulk modulus of 181 GPa. Each 1% of volume changes a by 0.35%, b by 0.31% and c by 0.34%.", "The integral of the spin density's size, which is 1.03 μB per atom, changes by −3.83% when squeezed and by +3.65% when stretched, so d ln m/d ln V is 1.87.", "The remaining notes are on the crystal's structure and ground state.", "Learned potentials relaxed some other structures of this formula and put them higher, and DFT didn't calculate them, so one may still be lower.", "In its magnetic order, a distortion shifts atoms by up to 0.01 Å, which is averaged out in the structure that is given."]}, "run_times": {"this_property": ["r²SCAN relaxation in a fixed cell, 8 runs (12 atoms, 700 k-points, spin-polarised): from 19 s (2 steps) to 35 s (4 steps) on 16 vCPUs (AMD EPYC), summing to 3.9 min."]}}